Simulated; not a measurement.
{"formula": "C12H14CaN2O8", "space_group": "C2/m", "property": "band gap", "method": {"name": "HSE06, without phonons or spin–orbit coupling, but for the values that name the coupling", "program": "dft", "known_error": "In our tests on 150 semiconductors to which it gave 1 to 4 eV, HSE06 missed the measured gap by 0.3 eV on average, and was up to about 1 eV too narrow in ionic ones."}, "notes": ["Coordinates of k are in the reciprocal axes of the conventional cell."], "structure": {"cell": {"a": 6.513, "b": 25.688, "c": 8.645, "beta": 105.22}, "sites": [["Ca", "4g", 0, 0.2043, 0], ["C", "4i", 0.1556, 0, 0.2659], ["C", "4i", 0.289, 0, 0.5977], ["C", "8j", 0.172, 0.312, 0.3678], ["C", "8j", 0.1885, 0.047, 0.3481], ["C", "8j", 0.187, 0.2017, 0.7421], ["C", "8j", 0.1926, 0.4051, 0.3851], ["C", "8j", 0.244, 0.4529, 0.4844], ["O", "8j", 0.0193, 0.1763, 0.7334], ["O", "8j", 0.1085, 0.4081, 0.238], ["O", "8j", 0.2533, 0.1332, 0.0335], ["O", "8j", 0.2522, 0.2619, 0.1586], ["N", "8j", 0.231, 0.3589, 0.4588], ["H", "4i", 0.107, 0, 0.1361], ["H", "4i", 0.3443, 0, 0.727], ["H", "8j", 0.0084, 0.3142, 0.2932], ["H", "8j", 0.1223, 0.3792, 0.885], ["H", "8j", 0.1634, 0.0829, 0.2798], ["H", "8j", 0.1769, 0.2799, 0.4512], ["H", "8j", 0.1664, 0.1449, 0.4299], ["H", "8j", 0.231, 0.3821, 0.0655]], "relaxed_in": "r²SCAN+rVV10", "starting_structure": "a measured one from the Crystallography Open Database"}, "values": {"band_gap_eV": 3.98, "gap_type": "indirect", "valence_top_at": "zone-boundary point k = (0, 1, 0)", "conduction_bottom_at": "zone-boundary point k = (0.5, 0.5, −0.5)", "least_direct_gap_eV": 4.11, "least_direct_gap_at": "zone-boundary point k = (0, 1, 0)", "band_gap_with_spin_orbit_eV": 3.99}, "ground_state": {"method": "r²SCAN+rVV10", "program": "dft", "energy_above_hull_meV_per_atom": 130, "band_gap_eV": 3.15, "magnetic_order": "none"}, "notes_on_the_results": {"notes": ["The gap with spin–orbit coupling is HSE06's, plus the 0.01 eV that the coupling adds to the gap in r²SCAN on this structure."]}, "run_times": {"this_property": ["HSE06 single point with band energies (74 atoms, 10 k-points, bands at 4 k-points): 27 s on 32 vCPUs (AMD EPYC).", "r²SCAN single point, 2 runs (74 atoms): 9 s (15 k-points) and 27 s (60 k-points) on 16 vCPUs (AMD EPYC).", "r²SCAN single point with band energies, 2 runs (74 atoms, 15 k-points): 21 s (bands at 28 k-points) and 25 s (bands at 47 k-points) on 16 vCPUs (AMD EPYC).", "r²SCAN+SOC single point with band energies (74 atoms, 15 k-points, with a search for the band edges over many further k-points): 45 s on 16 vCPUs (AMD EPYC).", "Together these used 48 vCPU-minutes.", "Of these, the runs added for a study of the band edges with spin–orbit coupling (methods run: r²SCAN, r²SCAN+SOC) used 34 vCPU-minutes.", "A calculation may also rest on runs that weren't added for it."]}}